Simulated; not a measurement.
{"formula": "Ba5AlRh2O11", "space_group": "Pnma", "property": "electric field gradients and quadrupole couplings", "method": {"name": "r²SCAN", "program": "dft", "known_error": "In our tests on 74 crystals, none a known magnet or with a U, 83 quadrupole couplings lay typically 10% from the measured ones, but small ones can be far off, and in four salts with nearly degenerate d orbitals Fe's Mössbauer splittings were mostly 1.6 to 3 times too large."}, "notes": ["The gradients are for atoms at rest. Vzz is the tensor's principal value of largest size. A coupling is the size of eQVzz/h, for the isotope's tabulated quadrupole moment Q (Stone, IAEA, INDC(NDS)-0833, 2021). A site's number counts its element's sites in the structure's order.", "The gradients are those of the magnetic state, whose order, uneven filling of the orbitals or slight distortion can give a site a gradient or an asymmetry that the structure's symmetry forbids. Where it makes a site's atoms differ, the largest is given. An NQR line leaves out the hyperfine field of that order, which would split it.", "The remaining notes are on the crystal's structure and ground state.", "r²SCAN can choose the wrong magnetic order, or give one to a crystal that really has none."], "caution": "Some of these results are doubtful; see the notes after them.", "structure": {"cell": {"a": 18.73, "b": 5.767, "c": 11.069}, "sites": [["Ba", "4c", 0.0275, 0.25, 0.1052], ["Ba", "4c", 0.069, 0.25, 0.4729], ["Ba", "4c", 0.2479, 0.25, 0.8759], ["Ba", "4c", 0.3263, 0.25, 0.5517], ["Ba", "4c", 0.362, 0.25, 0.1945], ["Al", "4c", 0.1886, 0.25, 0.2426], ["Rh", "4c", 0.0664, 0.25, 0.793], ["Rh", "4c", 0.4357, 0.25, 0.7971], ["O", "4c", 0.1504, 0.25, 0.6901], ["O", "4c", 0.2291, 0.25, 0.1009], ["O", "4c", 0.2495, 0.25, 0.3607], ["O", "4c", 0.408, 0.25, 0.9637], ["O", "4c", 0.4699, 0.25, 0.624], ["O", "8d", 0.014, 0.0203, 0.6815], ["O", "8d", 0.1011, 0.0158, 0.9], ["O", "8d", 0.1359, 0.5006, 0.2558]], "relaxed_in": "r²SCAN", "starting_structure": "a guess, made by putting other elements into another crystal's structure, and relaxing or resizing it with learned potentials"}, "values": {"sites": {"Ba1": {"Vzz_1e21_V_per_m2": 4.48, "asymmetry": 0.11, "isotope": "137Ba", "quadrupole_coupling_size_MHz": 25.6, "highest_NQR_line_MHz": 12.8}, "Ba2": {"Vzz_1e21_V_per_m2": 9.42, "asymmetry": 0.54, "isotope": "137Ba", "quadrupole_coupling_size_MHz": 53.8, "highest_NQR_line_MHz": 28.2}, "Ba3": {"Vzz_1e21_V_per_m2": -3.23, "asymmetry": 0.13, "isotope": "137Ba", "quadrupole_coupling_size_MHz": 18.4, "highest_NQR_line_MHz": 9.24}, "Ba4": {"Vzz_1e21_V_per_m2": -18.6, "asymmetry": 0.37, "isotope": "137Ba", "quadrupole_coupling_size_MHz": 106, "highest_NQR_line_MHz": 54.3}, "Ba5": {"Vzz_1e21_V_per_m2": 4.51, "asymmetry": 0.93, "isotope": "137Ba", "quadrupole_coupling_size_MHz": 25.7, "highest_NQR_line_MHz": 14.6}, "Al": {"Vzz_1e21_V_per_m2": -1.81, "asymmetry": 0.64, "Vzz_axis": "at 34° to its shortest bond (to O)", "isotope": "27Al", "quadrupole_coupling_size_MHz": 6.41, "highest_NQR_line_MHz": 1.8}, "Rh1": {"Vzz_1e21_V_per_m2": 6.75, "asymmetry": 0.43}, "Rh2": {"Vzz_1e21_V_per_m2": 3.28, "asymmetry": 0.35}, "O1": {"Vzz_1e21_V_per_m2": 9.6, "asymmetry": 0.2, "isotope": "17O", "quadrupole_coupling_size_MHz": 5.94, "highest_NQR_line_MHz": 1.77}, "O2": {"Vzz_1e21_V_per_m2": -1.15, "asymmetry": 0.68, "isotope": "17O", "quadrupole_coupling_size_MHz": 0.713, "highest_NQR_line_MHz": 0.199}, "O3": {"Vzz_1e21_V_per_m2": 0.64, "asymmetry": 0.98, "isotope": "17O", "quadrupole_coupling_size_MHz": 0.398, "highest_NQR_line_MHz": 0.106}, "O4": {"Vzz_1e21_V_per_m2": 7.44, "asymmetry": 0.06, "isotope": "17O", "quadrupole_coupling_size_MHz": 4.61, "highest_NQR_line_MHz": 1.38}, "O5": {"Vzz_1e21_V_per_m2": -6.13, "asymmetry": 0.15, "isotope": "17O", "quadrupole_coupling_size_MHz": 3.79, "highest_NQR_line_MHz": 1.13}, "O6": {"Vzz_1e21_V_per_m2": -7.47, "asymmetry": 0.51, "isotope": "17O", "quadrupole_coupling_size_MHz": 4.62, "highest_NQR_line_MHz": 1.33}, "O7": {"Vzz_1e21_V_per_m2": 9.47, "asymmetry": 0.34, "isotope": "17O", "quadrupole_coupling_size_MHz": 5.86, "highest_NQR_line_MHz": 1.72}, "O8": {"Vzz_1e21_V_per_m2": 8.19, "asymmetry": 0.05, "isotope": "17O", "quadrupole_coupling_size_MHz": 5.07, "highest_NQR_line_MHz": 1.52}}}, "ground_state": {"method": "r²SCAN", "program": "dft", "energy_above_hull_meV_per_atom": 0, "magnetic_order": "ferromagnetic", "kind_of_order_is_decided_in_this_method": false}, "notes_on_the_results": {"notes": ["By Löwdin's projections, Al's p orbital along the axis of Vzz holds 0.46 electrons, and the two across it 0.46 each on average. These counts move charge from anions to cations, so they compare only between sites with like neighbours, and to about 0.03 electron. In our tests an imbalance of under 0.2 electron followed the gradient poorly.", "Where the asymmetry is near 1, Vzz's sign and axis say little.", "The remaining notes are on the crystal's structure and ground state.", "The magnetic order is undecided, since the lowest states are too close to rank with confidence.", "Without a U, the gap in r²SCAN of a compound with moments on an open d shell can be several times too narrow.", "The ground state leaves out spin–orbit coupling, which is strong on Rh, and can change or remove the moments, and with them the order and any gap."]}, "run_times": {"this_property": ["r²SCAN single point with electric field gradients (76 atoms, 36 k-points, spin-polarised): 3.0 min on 16 vCPUs (AMD EPYC).", "r²SCAN single point (76 atoms, 36 k-points, spin-polarised): 7.5 min on 16 vCPUs (Intel Xeon).", "Together these used 2.8 vCPU-hours."]}}